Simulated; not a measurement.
{"formula": "Ba2Sr3Al5Ge", "space_group": "P-6m2", "property": "optical response and colour of a metal", "method": {"name": "r²SCAN", "program": "dft", "known_error": "In our tests on 21 metals, its reflectance near 633 nm missed the measured one by 4 percentage points in the median, but by 19 to 28 in copper, TiN and AuAl₂, and in an earlier test by 38 in VN."}, "notes": ["The spectrum is that of independent particles, without local fields or spin–orbit coupling. The free electrons' damping isn't calculated, but taken as 0.1 eV. The transitions between bands are smeared by 0.1 eV, and their lifetimes, which would smooth peaks and dips, are left out.", "A reflectance is a flat surface's at normal incidence, and the colour is that of its mirror reflection in daylight. They and ε are means over polarisations. The film is free-standing and has that mean ε, and the sunlight is AM1.5G. The sphere is far smaller than the wavelength, and a value for a range is a mean over photon energy. The dip is the lowest clear local minimum from 390 to 750 nm, and its place is only rough.", "The lowest plasmon is taken as the first energy at which ε₁ rises through zero with an ε₂ under 2, or under 5 if that zero is sharp. The strongest peak of energy loss can lie far higher. Over 8 eV ε₁ often grazes zero, so the plasmon can be many eV wide, and another zero could have counted. Its energy hasn't been tested against measurement."], "values": {"unscreened_plasma_energy_of_free_electrons_eV": 2.13, "least_unscreened_plasma_energy_over_polarisations_eV": 1.56, "polarisation_of_plasmon_and_onset": "across c", "lowest_plasmon_eV": 10.46, "interband_onset_eV": null, "reflectance_percent": {"450 nm": 46, "550 nm": 53, "633 nm": 52, "650 nm": 51}, "permittivity_at_633_nm": {"ε1": 1.9, "ε2": 20}, "dip_in_reflectance": {"wavelength_nm": 440, "reflectance_percent": 45}, "interband_ε2": {"0.5 eV": 16, "0.75 eV": 25, "1 eV": 35, "1.25 eV": 34, "1.5 eV": 22, "2 eV": 20, "3 eV": 14, "5 eV": 4.2}, "colour_CIELAB": {"L*": 78, "a*": -3, "b*": 6, "C*": 6}, "sunlight_absorbed_by_an_opaque_piece_percent": 46, "daylight_through_a_10_nm_film_percent": 25, "width_of_hyperbolic_range_eV": 0.0, "absorption_of_a_small_sphere_in_water_um2_per_um3": {"400 to 700 nm": 17, "700 to 1350 nm": 5.2}, "mean_interband_ε2_from_800_to_2500_nm": 28}, "structure": {"cell": {"a": 5.858, "c": 10.838}, "sites": [["Ba", "2g", 0, 0, 0.194], ["Sr", "1c", "1/3", "2/3", 0], ["Sr", "2i", "2/3", "1/3", 0.3228], ["Al", "2h", "1/3", "2/3", 0.3142], ["Al", "3k", 0.1585, 0.8415, 0.5], ["Ge", "1e", "2/3", "1/3", 0]], "relaxed_in": "r²SCAN", "starting_structure": "a calculated one from the Open Quantum Materials Database"}, "ground_state": {"method": "r²SCAN", "program": "dft", "energy_above_hull_meV_per_atom": 18, "magnetic_order": "none"}, "notes_on_the_results": {"notes": ["The free electrons' plasma energy is 2.13 eV (2.4 across c and 1.6 along c). The plasmon is given for light polarised across c, where the crystal conducts best. That polarisation's ε₁ first rises through zero at 0.36 eV, but with an ε₂ of 26 that is too damped to count as a plasmon. The lowest zero that is sharp, or has little loss, is the plasmon at 10.46 eV.", "Up to 8 eV, the mean ε₂ of the transitions between bands has a local peak of 37 at 1.0 eV. For light polarised across c, the ε₂ of the transitions between bands is already over 1 at 0.3 eV, the lowest energy that is looked at, so no onset is given. A clear window, in which it stays under 1 just above the plasmon, is looked for only where the plasmon lies under 5 eV.", "At 633 nm, depending on the polarisation, it reflects 53% across c and 49% along c, a contrast of 4 points.", "The absorption of a small sphere of it in water has no strong, clear peak between 0.5 and 5 eV, but rises to 121 μm² per μm³ by 5 eV. The sphere's plasmon needs ε₁ near −3.5 and a small ε₂.", "From 1.28 eV to 1.59 eV, ε₁ is negative for one polarisation and positive for another, and that is the widest of several such stretches. But to count as hyperbolic it has to be larger in size than ε₂ in both, and no such range is 0.05 eV wide. Within that stretch it comes nearest at 1.40 eV, where ε is −4.2 + 25i across c and 5.9 + 28i along c."]}, "run_times": {"this_property": ["r²SCAN single point with independent-particle optics (11 atoms, 256 k-points, 153 bands, k·p interpolation between the k-points): 2.0 min on 4 vCPUs (AMD EPYC)."]}}